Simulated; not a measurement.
{"formula": "GeNb2O6", "space_group": "Cc", "property": "quasiparticle band gap", "method": {"name": "G₀W₀ from r²SCAN, without phonons or spin–orbit coupling, but for the values that name the coupling", "program": "dft", "known_error": "In our tests on 47 oxides of early transition metals, G₀W₀ from r²SCAN was nearly always too wide: by 0.3 eV on average against ten band gaps, and by 1.2 against 37 edges of absorption. With Ti, V or Cr that is probably partly because our basis is incomplete."}, "notes": ["For the gap with spin–orbit coupling, each band edge is moved as the coupling moves it in r²SCAN.", "Excitons absorb light below this gap: by some tens of meV in a covalent semiconductor, by up to several tenths of an eV in an oxide, and by 1 to 4 eV where molecular ions or separate groups, such as NO₂⁻ or VO₄³⁻, hold them.", "The DFT code gives the quasiparticle levels, and our own scripts extrapolate them in plane waves and k-points and interpolate them onto a denser mesh of k-points.", "Coordinates of k are in the reciprocal axes of the conventional cell."], "structure": {"cell": {"a": 16.862, "b": 4.876, "c": 5.574, "beta": 89.99}, "sites": [["Ge", "4a", 0, 0.1895, 0], ["Nb", "4a", 0.1627, 0.2457, 0.3805], ["Nb", "4a", 0.3255, 0.2567, 0.0232], ["O", "4a", 0.0599, 0.077, 0.2946], ["O", "4a", 0.1321, 0.4588, 0.6309], ["O", "4a", 0.2083, 0.0612, 0.0457], ["O", "4a", 0.2713, 0.4371, 0.3423], ["O", "4a", 0.3483, 0.0415, 0.7598], ["O", "4a", 0.4213, 0.4253, 0.0756]], "relaxed_in": "r²SCAN", "starting_structure": "a guess, made by putting other elements into another crystal's structure, and relaxing or resizing it with learned potentials"}, "values": {"band_gap_eV": 3.26, "gap_type": "indirect, but nearly direct", "valence_top_at": "zone-boundary point k = (1, 0, 0)", "conduction_bottom_at": "near k = (0.89, 0.26, −0.13)", "least_direct_gap_eV": 3.3, "least_direct_gap_at": "zone-boundary point k = (1, 0, 0)", "numerical_error_eV": 0.06, "quasiparticle_weight_at_valence_top": 0.77, "quasiparticle_weight_at_conduction_bottom": 0.77, "gap_between_the_same_states_in_r²SCAN_eV": 2.08, "gap_between_the_same_states_with_bare_exchange_eV": 10.0, "band_gap_with_spin_orbit_eV": 3.25, "least_direct_gap_with_spin_orbit_eV": 3.29}, "ground_state": {"method": "r²SCAN", "program": "dft", "energy_above_hull_meV_per_atom": 17, "band_gap_eV": 2.08, "magnetic_order": "none"}, "notes_on_the_results": {"notes": ["Other k-points, in another valley or along a flat band, lie so near an edge in energy that whether the gap is direct is too close to tell. Taken at face value, the valence band is 0.02 eV lower at a point near k = (1, 0.2, 0) than at the zone-boundary point k = (1, 0, 0), and the conduction band is 0.04 eV higher at the zone-boundary point k = (1, 0, 0) than at a point near k = (0.89, 0.26, −0.13).", "On 25 k-points, with the screening and the empty bands cut off at 100 eV, G₀W₀'s gap is an unconverged 3.26 eV. Extrapolating the mesh, from 15 and 25 points, changes that by −0.01 eV. Extrapolating the basis, by runs with harder PAW files and cutoffs of up to 260 eV on a coarser mesh, and by a remainder that is fitted to higher cutoffs in small cells, changes it by 0.00 eV. An edge lies between the mesh's points, where the correction is interpolated. The numerical error is about ±0.06 eV, mostly from the basis.", "Spin–orbit coupling changes r²SCAN's gap by under 0.02 eV."]}, "run_times": {"this_property": ["G₀W₀@r²SCAN quasiparticle energies with their ground state, 3 runs (18 atoms): from 29 s (2×2×2 k-mesh, 596 bands, 100 eV screening cutoff) to 79 s (2×2×2 k-mesh, 636 bands, 105 eV screening cutoff) on 4 vCPUs (AMD EPYC), summing to 2.9 min.", "G₀W₀@r²SCAN quasiparticle energies with their ground state, 2 runs (18 atoms): 37 s (25 k-points, 596 bands, 100 eV screening cutoff) and 52 s (2×2×2 k-mesh, 1,179 bands, 165 eV screening cutoff) on 16 vCPUs (AMD EPYC).", "G₀W₀@r²SCAN quasiparticle energies with their ground state (18 atoms, 2×2×2 k-mesh, 2,258 bands, 260 eV screening cutoff): 61 s on 60 vCPUs (AMD EPYC).", "r²SCAN single point with band energies, 2 runs (18 atoms, 36 k-points): 11 s (bands at 2 k-points) and 12 s (bands at 11 k-points) on 4 vCPUs (AMD EPYC).", "r²SCAN+SOC single point with band energies (18 atoms, 36 k-points, with a search for the band edges over many further k-points): 21 s on 16 vCPUs (AMD EPYC).", "Together these used 1.7 vCPU-hours."]}}